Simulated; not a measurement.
{"material": "amorphous Si₀.₉Al₀.₁O₁.₄₂N₀.₃₅ on Si₃Ge", "family": "amorphous insulators on silicon, germanium and other cubic channels", "design": {"channel": "Si3Ge", "host": "Si", "guest": "Al", "share": 0.1, "nitrogen": 0.2}, "what": "one cell of amorphous Si₀.₉Al₀.₁O₁.₄₂N₀.₃₅", "formula": "Al4N16O60Si39", "method": "Quenched from the melt with the learned potential PET-MAD, which also gave the vibrations, and relaxed with its cell in r²SCAN (our DFT code). The gap with vibrations is from one snapshot, so its difference from the gap at rest is noisy. A gap is at Γ. It passes over one filled level for every 20 anions, and up to as many empty ones that are spread over fewer than ten atoms. The optical permittivity is from r²SCAN in VASP.", "check_against_measurements": {"summary": "This method failed its check, against internal photoemission from one group on 12 channels and photoemission from seven groups on silicon. Between channels, a change in the insulator's conduction edge over the channel's valence edge was 0.68 eV off (root mean square), where 0.5 was allowed and predicting no change gives 0.70. A change of insulator was 0.69 eV off for electrons, against 0.64, and 0.87 for holes, against 0.92. Without silica, both were about twice as far off as predicting no change. Against internal photoemission, the conduction edges of insulators other than silica lay 0.5 eV too low on silicon, on average, and 0.5 eV too high on germanium. Barriers for holes were 0.7 eV too high on average, and Al₂O₃'s and HfO₂'s on silicon 0.9 to 2.3 eV too high. Nine of the alloy channels weren't compared, SiGe among them. The channel's gap, which the barrier for electrons subtracts, is unchecked, as are the density, the permittivity and the bonds.", "properties": {}}, "caveats": ["By our own rule, a cell is partly crystallised if its cations' strongest Bragg peak is over half a perfect crystal's. Glassy ones have 0.15 to 0.4 of it, and some lie between.", "The hybrid's gaps of these glasses can miss those of real films by about 2 eV either way. Silica's is 9.9 eV against a measured 8.9 (Afanas'ev and Stesmans, 2000)."], "quench_ps": 13.8, "partly_crystallised": false, "density_g_cm3": 2.264, "optical_permittivity_zz": 2.398, "gap_ev": {"r2scan": 4.97, "hse06": 5.903, "dielectric_dependent_pbe0": 8.225, "dielectric_dependent_pbe0_with_vibrations": 7.819}, "cations": {"Al": {"anions_around": 3.75, "median_bond_angstrom": 1.744}, "Si": {"anions_around": 4.0, "median_bond_angstrom": 1.636}}, "largest_force_left_ev_angstrom": 0.019, "structure_from_learned_potential": {"lattice_angstrom": [[12.048, 0.0, 0.0], [0.0, 12.048, 0.0], [0.0, 0.0, 12.048]], "sites_fractional": [["N", 0.5313, 0.2304, 0.0066], ["O", 0.2761, 0.1675, 0.7446], ["N", 0.5728, 0.9673, 0.6419], ["O", 0.0493, 0.5094, 0.2107], ["N", 0.5532, 0.6237, 0.1913], ["O", 0.4413, 0.3344, 0.415], ["O", 0.9317, 0.5062, 0.6191], ["Si", 0.0449, 0.4891, 0.683], ["O", 0.4083, 0.8362, 0.9708], ["O", 0.3223, 0.9493, 0.7625], ["O", 0.5755, 0.4458, 0.0732], ["N", 0.8275, 0.6894, 0.7054], ["O", 0.6701, 0.1789, 0.6187], ["N", 0.3984, 0.6317, 0.053], ["Si", 0.8693, 0.6477, 0.0099], ["O", 0.1116, 0.4243, 0.9937], ["Si", 0.474, 0.7288, 0.1399], ["Si", 0.3673, 0.7116, 0.9452], ["O", 0.9833, 0.8375, 0.801], ["O", 0.1253, 0.707, 0.2531], ["N", 0.2912, 0.2175, 0.0177], ["Si", 0.3824, 0.2473, 0.5239], ["Si", 0.4158, 0.4719, 0.383], ["Si", 0.1085, 0.3553, 0.8832], ["Si", 0.9795, 0.958, 0.2589], ["O", 0.9015, 0.8929, 0.1634], ["Si", 0.6046, 0.3151, 0.0961], ["O", 0.9328, 0.9153, 0.5906], ["O", 0.8108, 0.7218, 0.4752], ["Si", 0.3919, 0.1244, 0.3324], ["Si", 0.8049, 0.2156, 0.9946], ["Si", 0.7961, 0.6671, 0.3467], ["O", 0.5777, 0.3075, 0.23], ["O", 0.1257, 0.0151, 0.7018], ["Si", 0.8065, 0.4605, 0.6389], ["O", 0.3676, 0.2027, 0.2278], ["Al", 0.8243, 0.0731, 0.3389], ["O", 0.1276, 0.4459, 0.5867], ["O", 0.0925, 0.2245, 0.9034], ["N", 0.7305, 0.7602, 0.259], ["Si", 0.8584, 0.787, 0.7966], ["O", 0.5236, 0.15, 0.3688], ["Si", 0.655, 0.4889, 0.4519], ["N", 0.6539, 0.3425, 0.444], ["O", 0.7577, 0.6242, 0.0823], ["Al", 0.0823, 0.3954, 0.1369], ["O", 0.1998, 0.3738, 0.7869], ["O", 0.105, 0.1173, 0.095], ["N", 0.7106, 0.5404, 0.5722], ["Si", 0.5873, 0.1266, 0.9242], ["Si", 0.2611, 0.4609, 0.5734], ["O", 0.414, 0.8032, 0.632], ["Si", 0.3023, 0.2851, 0.1429], ["Al", 0.9269, 0.8334, 0.4779], ["O", 0.0997, 0.5944, 0.7475], ["O", 0.4844, 0.8568, 0.4375], ["N", 0.3085, 0.7095, 0.8219], ["O", 0.5742, 0.8362, 0.8367], ["Si", 0.3191, 0.8243, 0.7212], ["O", 0.9803, 0.2962, 0.147], ["O", 0.4063, 0.483, 0.2512], ["Si", 0.3114, 0.2996, 0.7516], ["Si", 0.5643, 0.1086, 0.6632], ["O", 0.3745, 0.9959, 0.3108], ["O", 0.0588, 0.7796, 0.4503], ["O", 0.8146, 0.3353, 0.5891], ["O", 0.386, 0.3817, 0.078], ["Si", 0.5232, 0.8522, 0.5669], ["Si", 0.6673, 0.697, 0.1466], ["O", 0.7694, 0.8941, 0.7754], ["O", 0.8644, 0.3097, 0.919], ["O", 0.2007, 0.0396, 0.9098], ["O", 0.302, 0.4942, 0.4487], ["O", 0.7875, 0.1669, 0.437], ["Si", 0.544, 0.8732, 0.9635], ["O", 0.972, 0.6747, 0.091], ["Si", 0.7346, 0.2501, 0.5238], ["O", 0.0023, 0.4104, 0.7975], ["Si", 0.7928, 0.8883, 0.25], ["O", 0.5467, 0.1249, 0.7956], ["O", 0.7199, 0.1438, 0.9203], ["Si", 0.4063, 0.2903, 0.9636], ["O", 0.2017, 0.7755, 0.6686], ["O", 0.7338, 0.2848, 0.0864], ["O", 0.5567, 0.0051, 0.9773], ["Si", 0.7425, 0.6826, 0.6012], ["O", 0.7841, 0.4485, 0.771], ["Si", 0.3845, 0.8666, 0.3447], ["O", 0.4636, 0.1703, 0.5951], ["N", 0.6331, 0.7738, 0.6153], ["Si", 0.8746, 0.429, 0.8656], ["N", 0.9551, 0.0963, 0.2594], ["Si", 0.2281, 0.0471, 0.7782], ["O", 0.1044, 0.9172, 0.2817], ["O", 0.2002, 0.3402, 0.2005], ["N", 0.5866, 0.7938, 0.0732], ["N", 0.3237, 0.3393, 0.6102], ["O", 0.8929, 0.1313, 0.0451], ["O", 0.2678, 0.8179, 0.3885], ["O", 0.2924, 0.5661, 0.6518], ["Si", 0.5632, 0.278, 0.3569], ["Si", 0.9842, 0.1645, 0.1413], ["Si", 0.1732, 0.1475, 0.9842], ["Si", 0.1392, 0.8024, 0.3473], ["O", 0.7225, 0.0027, 0.2527], ["Al", 0.0261, 0.9163, 0.6926], ["O", 0.5253, 0.5288, 0.4349], ["N", 0.8808, 0.9204, 0.3632], ["Si", 0.4727, 0.515, 0.1317], ["O", 0.8924, 0.5299, 0.947], ["O", 0.8393, 0.7447, 0.9251], ["O", 0.3172, 0.1665, 0.4388], ["Si", 0.2182, 0.6508, 0.7244], ["Si", 0.0184, 0.6352, 0.2122], ["O", 0.7281, 0.551, 0.3551], ["N", 0.4116, 0.3317, 0.8358], ["Si", 0.6482, 0.871, 0.7252], ["O", 0.9205, 0.6521, 0.3052], ["O", 0.4088, 0.8022, 0.229]]}, "structure_after_r2scan": {"lattice_angstrom": [[12.394, -0.145, -0.011], [-0.145, 11.867, 0.098], [-0.011, 0.098, 11.909]], "sites_fractional": [["N", 0.5287, 0.2298, 0.0068], ["O", 0.2779, 0.1675, 0.7512], ["N", 0.5741, 0.9681, 0.641], ["O", 0.0558, 0.5149, 0.2094], ["N", 0.5567, 0.6179, 0.1944], ["O", 0.4415, 0.3317, 0.4189], ["O", 0.9351, 0.5089, 0.613], ["Si", 0.0459, 0.4893, 0.6753], ["O", 0.4138, 0.8325, 0.9649], ["O", 0.3199, 0.9501, 0.7642], ["O", 0.5734, 0.446, 0.0686], ["N", 0.8272, 0.6931, 0.7012], ["O", 0.6714, 0.1798, 0.6198], ["N", 0.4022, 0.6276, 0.0578], ["Si", 0.8629, 0.6456, 0.0075], ["O", 0.1159, 0.4312, 0.9893], ["Si", 0.4789, 0.7238, 0.1448], ["Si", 0.367, 0.7062, 0.9479], ["O", 0.9771, 0.8437, 0.8013], ["O", 0.1131, 0.7197, 0.2493], ["N", 0.2889, 0.2172, 0.0202], ["Si", 0.3821, 0.2448, 0.5284], ["Si", 0.4188, 0.4712, 0.3863], ["Si", 0.1107, 0.3577, 0.8807], ["Si", 0.9837, 0.9649, 0.2645], ["O", 0.915, 0.8967, 0.1633], ["Si", 0.6029, 0.3154, 0.0952], ["O", 0.9347, 0.9252, 0.587], ["O", 0.8093, 0.723, 0.4727], ["Si", 0.388, 0.1205, 0.3358], ["Si", 0.8011, 0.2163, 0.9993], ["Si", 0.7978, 0.6653, 0.3444], ["O", 0.5741, 0.3068, 0.2301], ["O", 0.1276, 0.0168, 0.7034], ["Si", 0.8117, 0.4608, 0.632], ["O", 0.3615, 0.2045, 0.2337], ["Al", 0.8269, 0.0729, 0.337], ["O", 0.1283, 0.445, 0.5813], ["O", 0.0944, 0.2249, 0.9039], ["N", 0.7398, 0.7579, 0.2505], ["Si", 0.8552, 0.7912, 0.7943], ["O", 0.5172, 0.1451, 0.3694], ["Si", 0.6533, 0.488, 0.4522], ["N", 0.6495, 0.3404, 0.4442], ["O", 0.7514, 0.6174, 0.0756], ["Al", 0.0882, 0.4018, 0.1344], ["O", 0.2012, 0.3756, 0.7854], ["O", 0.0987, 0.1177, 0.0958], ["N", 0.7127, 0.5391, 0.5717], ["Si", 0.5862, 0.1274, 0.9267], ["Si", 0.2597, 0.4592, 0.5713], ["O", 0.4198, 0.8015, 0.6434], ["Si", 0.3004, 0.2867, 0.1451], ["Al", 0.9269, 0.8335, 0.4806], ["O", 0.1007, 0.5948, 0.7414], ["O", 0.4753, 0.8528, 0.4414], ["N", 0.3041, 0.7064, 0.8255], ["O", 0.5824, 0.8352, 0.838], ["Si", 0.3209, 0.8234, 0.7241], ["O", 0.9854, 0.3028, 0.1403], ["O", 0.4088, 0.4786, 0.2535], ["Si", 0.3101, 0.3022, 0.7544], ["Si", 0.5654, 0.1101, 0.6639], ["O", 0.3691, 0.9911, 0.3091], ["O", 0.0552, 0.7794, 0.4545], ["O", 0.8175, 0.3365, 0.5775], ["O", 0.3881, 0.3813, 0.0797], ["Si", 0.5224, 0.8499, 0.5695], ["Si", 0.6679, 0.692, 0.144], ["O", 0.77, 0.8983, 0.7692], ["O", 0.8662, 0.3076, 0.9207], ["O", 0.197, 0.0364, 0.9146], ["O", 0.3063, 0.4948, 0.4473], ["O", 0.7794, 0.1642, 0.4322], ["Si", 0.5459, 0.8705, 0.9629], ["O", 0.9609, 0.674, 0.092], ["Si", 0.7332, 0.2495, 0.5199], ["O", 0.0052, 0.4088, 0.7943], ["Si", 0.8033, 0.8881, 0.2429], ["O", 0.5481, 0.1271, 0.7968], ["O", 0.7159, 0.1441, 0.9255], ["Si", 0.4058, 0.2892, 0.9654], ["O", 0.2104, 0.7746, 0.6628], ["O", 0.7294, 0.2883, 0.0866], ["O", 0.5548, 0.0038, 0.9802], ["Si", 0.7407, 0.6841, 0.5993], ["O", 0.793, 0.4428, 0.7655], ["Si", 0.3794, 0.8601, 0.3459], ["O", 0.467, 0.1737, 0.5988], ["N", 0.6331, 0.7736, 0.6129], ["Si", 0.8803, 0.4268, 0.8619], ["N", 0.958, 0.104, 0.2652], ["Si", 0.2276, 0.0451, 0.7824], ["O", 0.1053, 0.9294, 0.294], ["O", 0.2015, 0.3443, 0.1983], ["N", 0.5869, 0.7911, 0.0742], ["N", 0.3208, 0.3374, 0.6101], ["O", 0.8862, 0.1335, 0.0536], ["O", 0.2628, 0.8115, 0.3868], ["O", 0.2912, 0.5636, 0.6521], ["Si", 0.5589, 0.2751, 0.3585], ["Si", 0.9835, 0.1692, 0.1419], ["Si", 0.1715, 0.1467, 0.9868], ["Si", 0.1345, 0.8067, 0.351], ["O", 0.7341, 0.002, 0.2425], ["Al", 0.0205, 0.9275, 0.6941], ["O", 0.5271, 0.528, 0.4385], ["N", 0.8824, 0.9204, 0.3624], ["Si", 0.4737, 0.5099, 0.132], ["O", 0.8941, 0.5313, 0.9415], ["O", 0.8339, 0.7468, 0.9239], ["O", 0.3193, 0.1577, 0.4465], ["Si", 0.2194, 0.6491, 0.7224], ["Si", 0.0131, 0.6374, 0.2125], ["O", 0.7245, 0.5505, 0.3526], ["N", 0.4086, 0.3381, 0.8377], ["Si", 0.6504, 0.872, 0.7232], ["O", 0.9192, 0.6434, 0.3088], ["O", 0.4112, 0.7945, 0.2328]]}, "run_times": ["r²SCAN and HSE06 on the channel's crystal in our DFT code (8 atoms): 120 s on 16 vCPUs (Intel Xeon).", "melt, quench and vibrations of the glass with PET-MAD, 6 runs (119 atoms): 1,418 to 2,712 s each on 4 vCPUs (AMD EPYC, Intel Xeon).", "r²SCAN relaxation of the glass in our DFT code, 6 runs (119 atoms): 96 to 355 s each on 16 vCPUs (AMD EPYC, Intel Xeon).", "levels of the glass in our DFT code, once with HSE06 and twice with dielectric-dependent PBE0, 6 runs (119 atoms): 161 to 348 s each on 16 vCPUs (AMD EPYC, Intel Xeon).", "melt and quench of the insulator on the channel with PET-MAD, 10 runs (241 atoms): 651 to 1,617 s each on 16 vCPUs (AMD EPYC, Intel Xeon).", "r²SCAN relaxation of the stack in our DFT code, 10 runs (241 atoms): 133 to 693 s each on 16 vCPUs (Intel Xeon)."]}